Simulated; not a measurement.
{"formula": "C4H12CuN2O4", "space_group": "P2_1/c", "property": "magnetic ground state among collinear orders", "method": {"name": "r²SCAN+rVV10", "program": "dft", "known_error": "On insulators without a U in our tests, it told rightly whether a magnet has a net moment or is an antiferromagnet in 124 of 135, missed measured ordered moments by 0.4 μB on average, and gave an order to 9 of 22 that really have none. Its competing phases and elements may have used any of our builds. Put on one zero, their energies agreed within 0.13 meV per atom in nine of ten, but about one magnetic run in fifty ended in another state."}, "notes": ["The moments are spins alone, and a site's is that within a sphere whose radius is about 0.4 of its atom's shortest bond.", "A label such as O2 counts that element's sites, in the structure's order.", "r²SCAN binds monovalent Cu in oxides too weakly against divalent Cu and the metal, by about 0.1 eV for each Cu atom in our test against measurement. So it makes Cu₂O unstable against CuO and Cu, though the real one is stable.", "Without a U, the gap in r²SCAN+rVV10 of a compound with moments on an open d shell can be several times too narrow."], "caution": "Some of these results are doubtful; see the notes after them.", "structure": {"cell": {"a": 5.342, "b": 10.172, "c": 7.052, "beta": 105.26}, "sites": [["N", "4e", 0.1027, 0.0137, 0.7536], ["H", "4e", 0.0093, 0.088, 0.6644], ["H", "4e", 0.0695, 0.5724, 0.1763], ["H", "4e", 0.298, 0.0324, 0.7861], ["H", "4e", 0.2901, 0.2426, 0.3718], ["H", "4e", 0.4323, 0.1711, 0.1987], ["H", "4e", 0.4989, 0.6049, 0.0612], ["Cu", "2a", 0, 0, 0], ["C", "4e", 0.3014, 0.7148, 0.5847], ["C", "4e", 0.466, 0.1958, 0.3542], ["O", "4e", 0.082, 0.7392, 1.0044], ["O", "4e", 0.3392, 0.5919, 0.6199]], "relaxed_in": "r²SCAN+rVV10", "starting_structure": "a measured one from the Crystallography Open Database"}, "values": {"magnetic_order": "ferromagnetic", "kind_of_order_is_decided_in_this_method": false, "net_moment_μB_per_formula_unit": 1.0, "magnetisation_T": 0.063, "site_moments_μB": {"Cu": 0.65, "O2": 0.07}, "list_of_orders": [{"order": "spins opposed in all of the Cu–Cu pairs at 5.34 Å, half at 6.19 Å and all at 7.05 Å", "energy_meV_per_magnetic_atom": -0.8}, {"order": "spins opposed in all of the Cu–Cu pairs at 5.34 Å, none at 6.19 Å and none at 7.05 Å", "energy_meV_per_magnetic_atom": -0.5}, {"order": "spins opposed in all of the Cu–Cu pairs at 5.34 Å, half at 6.19 Å and none at 7.05 Å", "energy_meV_per_magnetic_atom": -0.5}, {"order": "spins opposed in all of the Cu–Cu pairs at 5.34 Å, all at 6.19 Å and none at 7.05 Å", "energy_meV_per_magnetic_atom": -0.4}, {"order": "parallel spins", "energy_meV_per_magnetic_atom": 0}]}, "ground_state": {"method": "r²SCAN+rVV10", "program": "dft", "energy_above_hull_meV_per_atom": 79}, "notes_on_the_results": {"notes": ["By their coarse meshes of k-points, the list's energies can be several meV off.", "The lowest orders that were compared lie within 1 meV per magnetic atom of each other, so in this method the crystal would order only below about 10 K, if at all, unless other pairs of spins couple more strongly.", "Its volume ends 8% smaller and its cell's c ends 6% shorter than in the measured structure from which it began. The calculation leaves out thermal and zero-point expansion.", "The magnetic order is undecided, since the lowest states are too close to rank with confidence. One of them has opposed spins and no net moment, and the values are for another.", "No state is clearly lower than this one, of those found from nine collinear starts. The list's distances and energies, per Cu, are from rougher runs with fewer k-points, on the structure relaxed from parallel spins. With the full k-points, and relaxed only where that promised a gain, the best other state lies 0.8 meV per Cu lower. That is so slight that parallel spins are shown by convention. The gap depends on the order: in r²SCAN+rVV10 and on the same k-points, another state, with opposed spins and no net moment, has a gap that is 0.16 eV wider. The list leaves out further states, from −0.3 up."]}}